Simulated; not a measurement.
{"material": "amorphous B₄₂Al₃₉Ba₁₉ oxide", "family": "silicate glasses and oxynitrides", "design": {"base": "B", "second": "Al", "second_percent": 39, "third": "Ba", "third_percent": 19, "fourth": null, "fourth_percent": 0, "nitrogen": 0}, "nominal_atomic_percent": {"Al": 16.22, "B": 17.46, "Ba": 7.9, "O": 58.42}, "method": "One cell of this glass, which learned potentials quenched from the melt and DFT then relaxed. One cell's values scatter about the glass's. Springs kept the hot anions from pairing. So fast a quench leaves more disorder than a real glass has, and the composition may really crystallise or unmix. VASP then calculated the cells in r²SCAN+rVV10 at one k-point, without spin. A cell counts as relaxed if no force is over 0.15 eV/Å. A learned potential proposes how the ions follow a strain or a field, and directions in which it slides are pinned. That can leave one cell's modulus a fifth too high. The moduli are Voigt's averages, an upper bound. Neighbours are counted within 1.32 times the cation's usual distance to its three nearest anions, and their means are over the cations. The mean bond length averages each kind of bond's median. The formation energy is from the elements' crystals and molecules, whose runs had their own cutoff and k-meshes, with no correction. The electrons' responses are plain r²SCAN's. The spectrum is of independent electrons on a finer mesh, with the empty bands raised by HSE06's shift. Tauc's line is fitted where α is 30,000 to 200,000 per cm, and no gap is given where it ends well below the cells' lowest transitions. The index is at 633 nm, from ε∞ in a finite field, with that spectrum's dispersion.", "check_against_measurements": {"summary": "Against measurements on dense films and bulk glasses of oxides and oxynitrides, this method's mean error, and its root-mean-square error in a change, were: density 1% low and 5% (45 cases); Young's modulus 18% low and 21% (29 cases); index 1% high and 3% (34 cases); dielectric constant κ 3% low and 37% (76 cases); Tauc gap 13% low and 23% (31 cases, and 1 with no value). Over amorphous materials of all sorts, they were 1% high and 2% for 50 bond lengths, and 1% high and 13% for 53 coordination numbers. No formation energy or thermal conductivity was compared.", "properties": {"density": {"bar": "met", "least_change_taken_as_resolved": "12%"}, "Young's modulus": {"bar": "missed, with an error in a change of 21% (23% among films), against a bar of 11% and 64% for predicting no change", "least_change_taken_as_resolved": "26%"}, "refractive index": {"bar": "missed, with an error in a change of 4.1% among films, against a bar of 3.5% and 19% for predicting no change", "least_change_taken_as_resolved": "7%"}, "dielectric constant κ": {"bar": "missed, with an error in a change of 37% (45% among films), against a bar of 15% and 90% for predicting no change", "least_change_taken_as_resolved": "57%"}, "Tauc gap": {"bar": "missed, with an error in a change of 23%, against a bar of 9% and 39% for predicting no change", "least_change_taken_as_resolved": "26%"}, "mean bond length": {"bar": "missed, with an error in a change of 2.7% among films, against a bar of 2% and 22% for predicting no change", "least_change_taken_as_resolved": "4%"}, "mean coordination number": {"bar": "missed, with an error in a change of 13% (15% among films), against a bar of 10% and 69% for predicting no change", "least_change_taken_as_resolved": "17%"}}}, "atoms_in_the_cell": {"Al": 16, "B": 18, "Ba": 8, "O": 59}, "density_g_per_cm3": 3.014, "youngs_modulus_gpa": 52.9, "mean_coordination": 4.405, "mean_bond_length_angstrom": 2.023, "formation_energy_ev_per_atom": -2.969, "static_dielectric_constant": 6.611, "refractive_index": 1.563, "tauc_gap_ev": 6.242, "bulk_modulus_gpa": 32.869, "shear_modulus_gpa": 21.473, "electronic_dielectric_constant": 2.405, "hse06_gap_between_levels_at_gamma_ev": 5.136, "failures": [], "structure_from_the_learned_potential": {"cubic_cell_side_angstrom": 11.399, "positions_angstrom": {"Al": [[1.063, 5.267, 5.852], [4.257, 7.342, 8.16], [10.872, 7.574, 6.061], [2.907, 10.441, 0.598], [10.142, 0.183, 8.608], [0.795, 1.109, 0.156], [9.515, 4.667, 6.662], [8.14, 6.974, 4.841], [4.753, 2.77, 3.174], [3.941, 5.297, 4.793], [11.295, 2.562, 6.868], [11.279, 6.214, 8.619], [3.006, 3.37, 7.2], [4.782, 6.339, 10.877], [7.012, 7.941, 0.849], [8.321, 1.599, 6.938]], "B": [[2.269, 6.145, 9.792], [5.526, 7.55, 5.978], [8.144, 9.114, 3.001], [7.217, 10.057, 10.354], [0.981, 2.192, 8.958], [1.677, 10.751, 2.812], [2.069, 1.696, 2.518], [1.742, 6.387, 3.493], [5.036, 4.86, 8.709], [10.724, 8.956, 8.466], [4.179, 0.034, 9.948], [7.53, 0.834, 9.344], [4.338, 8.981, 10.336], [2.037, 0.97, 5.901], [9.243, 1.45, 11.121], [0.763, 8.57, 3.547], [6.949, 2.013, 4.425], [7.673, 4.408, 4.595]], "Ba": [[10.275, 9.239, 0.215], [4.716, 11.314, 6.762], [4.309, 8.078, 2.756], [7.93, 7.055, 8.881], [6.546, 0.419, 1.488], [7.388, 4.479, 1.335], [3.721, 2.986, 10.981], [10.366, 10.86, 4.87]], "O": [[4.94, 7.82, 9.804], [0.171, 8.434, 4.725], [4.054, 0.204, 11.339], [4.742, 6.838, 5.103], [3.129, 2.135, 3.17], [4.943, 4.047, 4.308], [1.277, 0.625, 3.023], [6.545, 9.449, 11.389], [7.537, 1.332, 5.425], [8.695, 10.21, 2.431], [4.321, 10.067, 9.503], [8.313, 2.108, 0.38], [1.431, 2.012, 10.18], [1.034, 5.604, 9.753], [4.859, 8.375, 6.9], [10.739, 7.804, 9.222], [1.5, 7.628, 2.861], [3.049, 1.893, 6.313], [10.901, 10.137, 9.14], [11.187, 4.143, 6.056], [8.399, 7.182, 0.211], [0.59, 6.55, 6.973], [5.252, 5.921, 7.88], [4.109, 0.996, 9.071], [3.121, 5.843, 10.849], [7.11, 1.41, 8.229], [1.667, 2.129, 1.296], [2.998, 5.902, 3.396], [8.214, 9.546, 9.66], [2.396, 11.108, 5.691], [0.788, 5.866, 4.258], [5.665, 6.764, 0.89], [9.522, 2.831, 7.082], [10.463, 1.015, 0.097], [5.567, 4.984, 10.012], [5.843, 1.476, 3.837], [9.311, 0.171, 7.116], [5.383, 2.958, 1.55], [9.523, 6.479, 5.827], [7.748, 5.555, 3.827], [2.926, 10.376, 2.37], [6.929, 8.581, 2.513], [1.288, 10.837, 0.2], [8.916, 0.968, 9.753], [9.797, 5.351, 8.281], [11.334, 1.474, 8.431], [3.659, 8.908, 0.108], [10.486, 8.915, 7.122], [0.706, 1.427, 5.816], [2.749, 4.764, 6.075], [6.873, 7.562, 5.921], [7.89, 4.438, 5.925], [4.231, 3.817, 8.373], [2.696, 6.954, 8.75], [1.405, 3.14, 8.027], [6.785, 0.014, 10.154], [8.735, 8.44, 4.045], [0.653, 9.813, 2.946], [7.502, 3.198, 3.891]]}}, "structure_relaxed_by_dft": {"cubic_cell_side_angstrom": 11.371, "positions_angstrom": {"Al": [[1.053, 5.219, 5.824], [4.219, 7.37, 8.17], [10.809, 7.52, 6.043], [2.924, 10.457, 0.67], [10.098, 0.154, 8.58], [0.768, 1.084, 0.169], [9.472, 4.606, 6.624], [8.096, 6.944, 4.825], [4.748, 2.834, 3.168], [3.949, 5.282, 4.812], [11.268, 2.5, 6.825], [11.222, 6.155, 8.601], [3.013, 3.321, 7.17], [4.781, 6.32, 10.87], [6.997, 7.924, 0.837], [8.287, 1.558, 6.88]], "B": [[2.245, 6.143, 9.78], [5.498, 7.553, 6.0], [8.153, 9.086, 2.994], [7.183, 10.045, 10.303], [0.983, 2.132, 8.921], [1.807, 10.827, 2.962], [2.035, 1.82, 2.509], [1.784, 6.36, 3.492], [5.015, 4.851, 8.679], [10.662, 8.897, 8.446], [4.152, 0.058, 9.92], [7.481, 0.841, 9.287], [4.337, 8.982, 10.351], [2.062, 0.93, 5.792], [9.194, 1.414, 11.074], [0.852, 8.585, 3.626], [6.911, 1.986, 4.386], [7.602, 4.375, 4.566]], "Ba": [[10.294, 9.171, 0.209], [4.748, 11.301, 6.746], [4.333, 8.077, 2.795], [7.882, 7.078, 8.773], [6.488, 0.446, 1.468], [7.452, 4.477, 1.282], [3.68, 3.008, 10.985], [10.269, 10.822, 4.796]], "O": [[4.922, 7.808, 9.811], [0.169, 8.39, 4.748], [4.035, 0.248, 11.315], [4.682, 6.846, 5.15], [3.077, 2.361, 3.126], [5.001, 4.053, 4.364], [1.333, 0.72, 3.057], [6.536, 9.432, 11.352], [7.522, 1.278, 5.36], [8.723, 10.173, 2.42], [4.308, 10.056, 9.497], [8.264, 2.058, 0.38], [1.428, 1.936, 10.144], [1.016, 5.571, 9.744], [4.862, 8.402, 6.929], [10.693, 7.746, 9.21], [1.582, 7.646, 2.919], [3.054, 1.85, 6.268], [10.869, 10.083, 9.108], [11.157, 4.085, 6.021], [8.381, 7.175, 0.179], [0.557, 6.489, 6.954], [5.191, 5.935, 7.861], [4.073, 1.01, 9.028], [3.115, 5.839, 10.827], [7.06, 1.401, 8.159], [1.583, 2.187, 1.275], [3.037, 5.854, 3.381], [8.17, 9.553, 9.572], [2.468, 11.07, 5.461], [0.813, 5.818, 4.225], [5.657, 6.745, 0.911], [9.494, 2.778, 7.036], [10.413, 0.958, 0.064], [5.559, 4.979, 9.98], [5.771, 1.479, 3.831], [9.268, 0.128, 7.086], [5.398, 2.991, 1.548], [9.481, 6.404, 5.786], [7.665, 5.539, 3.812], [3.038, 10.466, 2.437], [6.938, 8.554, 2.505], [1.289, 10.798, 0.281], [8.866, 0.978, 9.69], [9.739, 5.3, 8.246], [11.291, 1.437, 8.39], [3.675, 8.929, 0.166], [10.375, 8.835, 7.111], [0.714, 1.351, 5.788], [2.736, 4.718, 6.055], [6.849, 7.535, 5.923], [7.839, 4.379, 5.899], [4.235, 3.791, 8.336], [2.649, 6.986, 8.751], [1.414, 3.083, 7.989], [6.738, 0.031, 10.111], [8.717, 8.417, 4.063], [0.808, 9.862, 3.113], [7.481, 3.162, 3.844]]}}, "run_times": ["melt and quench on the learned potential PET-MAD-S 1.6 (with VASP's single points, to correct its pressure), 6 runs (101 atoms): 6,813 to 8,080 s each on 4 vCPUs (AMD EPYC).", "r²SCAN+rVV10 relaxation in VASP, 6 runs (101 atoms): 291 to 1,175 s each on 16 vCPUs (AMD EPYC, Intel Xeon).", "r²SCAN response to a field in VASP, 4 runs (101 atoms): 963 to 2,046 s each on 16 vCPUs (AMD EPYC).", "r²SCAN response to a field in VASP (again, by damped steps, as the Born charges had missed their sum rule) (101 atoms): 2,017 s on 16 vCPUs (AMD EPYC).", "r²SCAN+rVV10 force constants in VASP, 4 runs (101 atoms): 517 to 756 s each on 16 vCPUs (AMD EPYC, Intel Xeon).", "r²SCAN+rVV10 elastic constants in VASP, 6 runs (101 atoms): 705 to 1,440 s each on 16 vCPUs (AMD EPYC, Intel Xeon).", "HSE06 levels in VASP, 4 runs (101 atoms): 145 to 214 s each on 16 vCPUs (AMD EPYC, Intel Xeon).", "r²SCAN optical spectrum in VASP, 4 runs (101 atoms): 682 to 865 s each on 16 vCPUs (AMD EPYC)."]}